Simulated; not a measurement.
{"formula": "K4GeSe4", "space_group": "P-43n", "property": "point defect", "of": {"defect": "Ge vacancy", "site": ["Ge", "6c", 0.25, 0.5, 0]}, "method": {"name": "r²SCAN+rVV10 supercell at one k-point, searched from several starting structures in PBEsol, corrected for its size, and set against HSE06's band edges", "program": "VASP 6.6.1, with our DFT code for the band edges and the permittivity, and pydefect 0.10.1 for the correction"}, "notes": ["At a charge of −2 or above, the vacancy's holes can bond the anions around it in many ways. So further starting structures brought those anions together, or moved one towards the empty site. The most promising new structures, if any, were also relaxed in r²SCAN+rVV10, and count where it finds them clearly lower. A still lower one isn't ruled out.", "The remaining notes are on the crystal's structure and ground state.", "The gap in r²SCAN+rVV10 is typically 20 to 30% too narrow, by our tests."], "caution": "Some of these results are doubtful; see the notes after them.", "structure": {"cell": {"a": 13.19}, "sites": [["K", "8e", 0.1498, 0.1498, 0.1498], ["K", "24i", 0.089, 0.3507, 0.8677], ["Ge", "2a", 0, 0, 0], ["Ge", "6c", 0.25, 0.5, 0], ["Se", "8e", 0.3969, 0.3969, 0.3969], ["Se", "24i", 0.0984, 0.3472, 0.614]], "relaxed_in": "r²SCAN+rVV10", "starting_structure": "a calculated one from the Materials Project"}, "values": {"host_band_gap_eV": 3.23, "stable_charges": [2, 1, 0, -2], "further_charges_may_be_stable": true, "transition_levels": [{"charges": "+2/+1", "above_valence_band_eV": 0.48, "below_conduction_band_eV": 2.75}, {"charges": "+1/0", "above_valence_band_eV": 1.3, "below_conduction_band_eV": 1.93}, {"charges": "0/-2", "above_valence_band_eV": 2.13, "below_conduction_band_eV": 1.1}], "formation_energy_with_fermi_level_at_valence_band_top_eV": {"+2": -0.21, "+1": 0.27, "0": 1.57, "-1": 3.74, "-2": 5.83, "-3": 9.07, "-4": 12.37}, "formation_energy_with_fermi_level_in_mid_gap_eV": 1.57, "growth_for_these_energies": {"favours_the_defect": "most", "chemical_potentials_from_elements_at_0_K_eV": {"Ge": -1.84}, "in_equilibrium_with": ["solid K₂Se₂ from the Materials Project"]}, "opposite_growth": {"chemical_potentials_from_elements_at_0_K_eV": {"Ge": -0.56}, "in_equilibrium_with": ["solid K₃GeSe₃ from the Materials Project"], "adds_to_formation_energy_eV": 1.27}, "unpaired_electrons": {"+2": 0, "+1": 1, "0": 0, "-2": 0}, "capture_of_a_carrier": {"charge_before": 1, "captures": "electron", "zero_phonon_line_eV": 1.93, "relaxation_energy_eV": 0.68, "mean_phonon_energy_meV": 19, "huang_rhys_factor": 36.4, "classical_barrier_to_nonradiative_capture_eV": 0.58, "emission_peak_if_radiative_eV": 1.25, "emission_width_at_300_K_eV": 0.45}}, "ground_state": {"method": "r²SCAN+rVV10", "program": "our DFT code", "energy_above_hull_meV_per_atom": 0, "magnetic_order": "none"}, "notes_on_the_results": {"notes": ["Charges from +2 to −4 were calculated, in a supercell of 72 atoms whose images lie 13.2 Å apart. There, at one mean-value k-point, away from Γ, VASP relaxed 41 defect structures with PBEsol, and then, with r²SCAN+rVV10, the best at each charge that the defect held. A relaxation stops, often at its first step in the second functional, once it is predicted to gain under 4 meV more in the first or 8 meV in the second, and that gain is counted. One that runs out of steps may have up to 50 meV left. The size correction (after Kumagai and Oba) uses a static permittivity of 6.6. Of two sites it is on the one that is lowest at a charge of −4, by 0.50 eV in PBEsol. Its other charges were started only there, and on another site its levels may differ.", "Aligned by the mean electrostatic potential, HSE06's valence-band top lies 0.35 eV below r²SCAN+rVV10's, and its conduction-band bottom 0.26 eV above r²SCAN+rVV10's, whose gap is 2.62 eV with the supercell's settings. Unless it is said below, a deep level stays put while those edges move, so its depth changes by that edge's shift.", "The level (0/−2) takes more than one electron at once, but there the charge −1 lies 0.04 eV higher, so near that a negative U isn't shown.", "At a charge of −2, its 4 nearest Se (at first 2.36 Å away) move by up to 0.6 Å outwards and 0.2 Å inwards, and two Se have formed a bond of 2.43 Å. At a charge of 0, one Se atom nearby moves 2.7 Å, into the empty site, and then has 3 Se at 2.52 to 2.62 Å and 1 K at 3.04 Å. At a charge of +1, with one unpaired electron and 91% of the atoms' spin on four Se, one Se atom nearby moves 2.4 Å, into the empty site, and then has 3 Se at 2.44 to 2.50 Å. At a charge of +2, one Se atom nearby moves 2.2 Å, into the empty site, and then has 3 Se at 2.35 Å.", "At a charge of −4 it or the atoms near it can rearrange, but the best such structure that was found misses being stable by 0.07 eV where it comes nearest: its 4 nearest Se (at first 2.36 Å away) move about 0.5 Å outwards.", "At a charge of +1 the defect can capture an electron from the conduction-band bottom, which frees 1.93 eV. The atoms then move, by 5.0 amu^½ Å in mass-weighted distance, and give 0.68 eV to phonons, so the emission peaks at 1.25 eV. Of that relaxation, 0.18 eV is the correction for the cell's size, mostly for the ions' polarisation beyond it. The motion and its forces are only those within the cell. By the forces that set off that motion, the phonons' mean energy is 19 meV, and so the Huang–Rhys factor is 36. That makes the band 0.26 eV wide at half its height in the cold, and 0.45 eV at 300 K. The two states' parabolas cross 0.58 eV up, which is the classical barrier to capture without light. Any error in HSE06's gap passes into these energies. Stiff modes rule the phonons' mean energy, so the Huang–Rhys factor is a lower bound. The electron is taken from its band's edge, though by this method it first traps itself in this crystal, by 0.49 eV, which would lower the zero-phonon line by as much. In our tests in GaN, this method's emission peaks were 0.15 to 0.9 eV too low.", "With the Fermi level less than 0.11 eV above the valence-band top, or less than 0.32 eV below the conduction-band bottom, its energy is below zero, so it would form until it had pushed the Fermi level back.", "The size correction reaches 4.0 eV, so the energy at a charge of −3 and −4 is less sure. By this method, the last hole at a charge of +2 is bound hardly more deeply, if at all, than one that traps itself in the perfect crystal, which gains 0.50 eV with its self-interaction avoided. So it may belong or pass to the host, and that charge may not be stable. At a charge of 0, +1 and +2 it has in effect become Se on Ge's site beside a vacancy of Se. No barrier to that change was calculated, so a plain vacancy may persist, with other levels. Only the nearest neighbours are listed, so longer bonds may be left out. HSE06 often makes so wide a gap too narrow, by a few tenths of an eV or, in the widest, by over 2 eV, so levels may lie further from one edge or both than is given, and one just inside the true gap may be missed. The edges' error also passes into the formation energies of charged states, and of those with a shallow or localised carrier."], "on_the_method": {"known_error": "This sort of defect wasn't checked systematically, but donors' levels deeper than 0.1 eV were 0.4 eV from measured ones on average, and anion vacancies' 0.6 eV; formation energies were 0.5 eV off for Schottky and Frenkel pairs, nearly all in halides, and a like calculation of neutral oxygen vacancies was 0.8 eV off."}}, "run_times": {"this_property": ["Our DFT code, r²SCAN single point (72 atoms, 4 k-points): 59 s on 4 vCPUs (Intel Xeon).", "Our DFT code, r²SCAN single point (72 atoms, 3×3×3 k-mesh): 55 s on 16 vCPUs (Intel Xeon).", "Our DFT code, r²SCAN single point with band energies, 4 runs (72 atoms): from 40 s (4 k-points, bands at 7 k-points) to 63 s (4 k-points, bands at 6 k-points) on 16 vCPUs (Intel Xeon), summing to 3.5 min.", "Our DFT code, HSE06 single point with band energies (72 atoms, 4 k-points, bands at 1 k-point): 46 min on 32 vCPUs (Intel Xeon).", "Our DFT code, r²SCAN DFPT Γ-point phonons, permittivity and Born charges with their ground state (72 atoms, 2×2×2 k-mesh, 4×4×4 k-mesh for the field's response in a reduced basis): 2.3 h on 32 vCPUs (Intel Xeon).", "pydefect, finite-size charge corrections, 41 runs: 2 to 4 s each on 4 vCPUs, summing to 1.7 min.", "Its runs, timed or not, include those on the perfect crystal, and any on an element, but not those behind its hull of competing phases."]}}